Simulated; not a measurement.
{"formula": "Rh5Ir4Pt", "space_group": "P4/mmm", "property": "electric field gradients and quadrupole couplings", "method": {"name": "r²SCAN", "program": "dft", "known_error": "These runs use's own PAW data, which differ from the ground state's."}, "notes": ["The gradients are for atoms at rest. Vzz is the tensor's principal value of largest size. A coupling is the size of eQVzz/h, for the isotope's tabulated quadrupole moment Q (Stone, IAEA, INDC(NDS)-0833, 2021). A site's number counts its element's sites in the structure's order.", "Spin–orbit coupling is left out, which can move the gradients at and beside Ir and Pt. In our tests it moved some heavy elements' by next to nothing, and Bi's in Bi₂Se₃ by over half.", "We haven't compared a gradient at Pt with measurement, so the known error doesn't cover it."], "caution": "Some of these results are doubtful; see the notes after them.", "values": {"sites": {"Rh1": {"Vzz_1e21_V_per_m2": -0.47, "asymmetry": 0.0}, "Rh2": {"Vzz_1e21_V_per_m2": -0.69, "asymmetry": 0.0}, "Rh3": {"Vzz_1e21_V_per_m2": null}, "Ir1": {"Vzz_1e21_V_per_m2": 2.05, "asymmetry": 0.0, "Vzz_axis": "along c", "isotope": "191Ir", "quadrupole_coupling_size_MHz": 40.5, "highest_NQR_line_MHz": 20.2}, "Ir2": {"Vzz_1e21_V_per_m2": -0.08, "asymmetry": 0.0, "Vzz_axis": "along c", "isotope": "191Ir", "quadrupole_coupling_size_MHz": 1.49, "highest_NQR_line_MHz": 0.747}, "Pt": {"Vzz_1e21_V_per_m2": 2.1, "asymmetry": 0.0}}}, "structure": {"cell": {"a": 2.704, "c": 19.224}, "sites": [["Rh", "1a", 0, 0, 0], ["Rh", "2g", 0, 0, 0.1989], ["Rh", "2g", 0, 0, 0.3954], ["Ir", "2h", 0.5, 0.5, 0.0992], ["Ir", "2h", 0.5, 0.5, 0.2989], ["Pt", "1d", 0.5, 0.5, 0.5]], "relaxed_in": "r²SCAN", "starting_structure": "a calculated one from the Alexandria database"}, "ground_state": {"method": "r²SCAN", "program": "dft", "energy_above_hull_meV_per_atom": 9, "magnetic_order": "none"}, "notes_on_the_results": {"notes": ["In 10²¹ V/m², Vzz comes out as −0.17 (asymmetry 0.00) at Rh3. That isn't given as a value, since it changes much with the k-points.", "At Ir2, a coarser mesh of k-points changes the gradient by 8%.", "By Löwdin's projections in the DFT code, Ir1's d orbitals hold 7.85 electrons, and dxy + dx²−y² − (dxz + dyz)/2 − dz² is −0.03, with z along the axis of Vzz; Ir2's d orbitals hold 7.82 electrons, and dxy + dx²−y² − (dxz + dyz)/2 − dz² is −0.03, with z along the axis of Vzz. These counts move charge from anions to cations, so they compare only between sites with like neighbours, and to about 0.03 electron. A positive imbalance makes Vzz more positive, but uneven p orbitals, which aren't counted, often outweigh it.", "The gradient at Pt is what is left of large parts that cancel.", "The gradient at Ir1 and Ir2 is less sure than the known error says.", "At Rh1, Rh2 and Pt, a coarser mesh of k-points may change the gradient by up to a quarter, or by 0.04 × 10²¹ V/m² where it is small."]}, "run_times": {"this_property": ["r²SCAN single point with electric field gradients (10 atoms, 2,646 k-points): 38 s on 4 vCPUs (Intel Xeon).", "r²SCAN single point with electric field gradients on a coarser k-mesh as a check (10 atoms, 1,296 k-points): 64 s on 4 vCPUs (Intel Xeon).", "r²SCAN single point (10 atoms, 676 k-points): 28 s on 4 vCPUs (AMD EPYC).", "Together these used 8.7 vCPU-minutes."]}}